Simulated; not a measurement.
{"step": "SiH3Cl* → SiH3* + Cl*", "face": "NiSi(010)", "about": "Part of a network of reactions for the thermal atomic layer deposition of NiSi on itself. The slab was cut from the crystal at rev-vdW-DF2's lattice (a = 5.156, b = 3.364, c = 5.600 Å), and is 6.7 Å thick, with its lowest 40% of atoms held and Ni and Si outermost. In rev-vdW-DF2 its surface energy is 16% above that of the lowest face that was tried, (111), at chemical potentials midway between those of the film's equilibria with its two neighbouring solids. In rev-vdW-DF2's tests of this slab with Cl, CO and an adatom, a finer k-mesh than the energies' moved an energy of adsorption by up to 0.01 eV (0.9%), a wider cell (where the site was the same) by 0.05 eV (3.9%), and more held layers by 0.03 eV (2.3%), where the percentages are of those energies' mean size. Large adsorbates in the wide cell also shift the top atoms sideways, by up to 0.5 Å, which those tests don't cover. ", "method": "Plane-wave PAW DFT in our DFT code. rev-vdW-DF2 made the structures and vibrations, from starts that learned potentials proposed, and r²SCAN+rVV10, optB88-vdW and RPBE are single points on those structures. optB88-vdW is close kin to rev-vdW-DF2, so their agreement shows little, and RPBE has no dispersion, so it binds large fragments too weakly. A star marks what is adsorbed. Each fragment is alone in its cell on a clean face, where a film that grows is crowded and rough. Energies are electronic, with no zero-point energy unless they say so. The slab is Ni40Si40, with its lowest 32 atoms held, in a cell of 1.16 nm² by 22.5 Å, with a dipole correction. Its k-mesh is 2×2 shifted for structures and 3×3 shifted for energies, which are extrapolated from a Gaussian smearing of 0.2 eV. Each energy had a search for lower electronic states. rev-vdW-DF2's also tested for a magnet, and the other methods have spin only where it found one. Wavenumbers are with the slab held still, so by the reduced mass the stretch of a bond to one of its atoms is too low, by up to about half where that atom is much the lighter. Reactants and products are each at their lowest found, and apart, from runs that aren't among those timed here. For a metal complex that any cycle doses, a whole silane, H2, O2, O3 and N2O, that is only among the forms in which it lands from the gas. Free molecules and solids were relaxed in rev-vdW-DF2 too, in cells and meshes of their own, and each method has one cutoff for them and the slab. Atoms count as bonded within 1.22 times the sum of their covalent radii plus 0.1 Å, and hollows of different stacking aren't told apart.", "search": "The learned potential PET-MAD began 18 scans and 40 guesses with the bonds half made, and refined the lowest, which it also tried at 24 other places. Another learned potential climbed from 32 copies of the lowest tops. DFT tried 2 of the lowest paths, and a lower one may exist. Moves between sites and conformers are taken to be faster than the step. One calculator jumped between all these structures, which is the likely cause of any warning on its trajectory's energy.", "known_errors": ["Against 15 barriers of small molecules on Ru, Rh, Ir and NiAl, derived from measurements (three are those of functionals that match molecular beams, one of them RPBE), the mean absolute error was 0.41 eV (46% of the mean size) in rev-vdW-DF2, 0.50 (55%) in r²SCAN+rVV10, 0.35 (39%) in optB88-vdW and 0.16 (18%) in RPBE. On average rev-vdW-DF2 put the 7 from the gas 0.56 eV (77%) too low, the 5 splittings on the surface 0.29 eV (31%) too low and the 3 recombinations 0.28 eV (22%) too high. In rev-vdW-DF2, 29 differences between them of over 0.2 eV (0.87 on average) were 58% off, and 86% had the right sign. So rev-vdW-DF2 missed our pass mark (0.2 eV and 25%, with differences under 50% off and 85% right in sign). RPBE met it. Trends between faces are barely tested. No measured case had a halogen, a precursor or a large ligand, or was on Mo or a silicide.", "A random 162 steps were searched again on PET-MAD alone, about three times as hard and from another seed. In rev-vdW-DF2 its top was over 0.1 eV lower (about 14% of a typical barrier) in 24, and that much higher in 11. Only 10 of the lower ones were converged saddles that lead to the products, and those were at most 0.5 eV lower.", "As a test of the program alone, VASP made r²SCAN+rVV10 single points on the same structures for 1099 steps of smaller fragments without spin. Its barriers differed from our DFT code's by a mean 0.004 eV (0.6% of their mean size), and by at most 0.03."], "outcome": "The top is a saddle that was converged on DFT's forces, with a negative curvature along its mode. DFT relaxations from its two sides gave the structures before and after it. Those could stop at 0.05 eV/Å, so either may be a shelf and no true minimum.", "top_above_the_reactants_eV": {"rev-vdW-DF2": 0.23, "r²SCAN+rVV10": 0.19, "optB88-vdW": 0.27, "RPBE": 0.36, "range": "0.17 eV, 65% of their mean size (0.08 eV without RPBE)"}, "top_above_the_free_molecule_eV": {"rev-vdW-DF2": -0.73, "r²SCAN+rVV10": -0.95, "optB88-vdW": -0.57, "RPBE": 0.14, "range": "1.09 eV, 182% of their mean size (0.38 eV without RPBE)", "signs": "differ, but only by RPBE's"}, "reaction_energy_eV": {"rev-vdW-DF2": -0.5, "r²SCAN+rVV10": -0.6, "optB88-vdW": -0.55, "RPBE": -0.48, "range": "0.12 eV, 23% of their mean size (0.10 eV without RPBE)", "signs": "agree"}, "rates": {"about": "By transition-state theory, at kT/h over the highest in free energy of the top and the two sides, with no tunnelling, diffusion or count of equivalent paths. Where two fragments meet, a constant is per site, and is to be multiplied by both coverages. The adsorbate's atoms vibrate harmonically on a rigid slab, with imaginary modes and those under 50 cm⁻¹ raised to that, which understates the entropy of what is loosely bound.", "°C": [200, 300, 400], "forward": {"rev-vdW-DF2_zero_point_change_to_the_top_eV": -0.03, "rev-vdW-DF2_prefactor_over_the_top_at_300_°C_per_s": "2.0e+12", "log10_rate_constant_per_s": {"rev-vdW-DF2": [10.2, 10.6, 10.9], "r²SCAN+rVV10": [10.6, 10.9, 11.2], "optB88-vdW": [9.7, 10.2, 10.5], "RPBE": [8.8, 9.4, 9.9], "range": [1.8, 1.5, 1.3], "range_without_RPBE": [0.9, 0.7, 0.7]}}, "backward": {"rev-vdW-DF2_zero_point_change_to_the_top_eV": -0.03, "rev-vdW-DF2_prefactor_over_the_top_at_300_°C_per_s": "1.0e+12", "log10_rate_constant_per_s": {"rev-vdW-DF2": [4.5, 5.8, 6.7], "r²SCAN+rVV10": [3.8, 5.2, 6.2], "optB88-vdW": [3.5, 5.0, 6.0], "RPBE": [3.3, 4.8, 5.9], "range": [1.2, 1.0, 0.8], "range_without_RPBE": [1.0, 0.8, 0.7]}}, "from_the_gas": {"about": "Of an ideal gas that is trapped at every collision, and then either leaves or takes this step, on 15 sites a nm².", "collisions_per_site_and_s_at_10_Pa": [9900.0, 9000.0, 8300.0], "log10_chance_per_collision": {"rev-vdW-DF2": [0.0, 0.0, 0.0], "r²SCAN+rVV10": [0.0, 0.0, 0.0], "optB88-vdW": [0.0, -0.1, -0.2], "RPBE": [-5.8, -5.5, -5.2], "range": [5.8, 5.5, 5.2], "range_without_RPBE": [0.0, 0.1, 0.2]}}}, "in_rev-vdW-DF2": {"apart": {"SiH3Cl*": "Si to 2 Ni; H to 1 Ni (×2)", "Cl*": "Cl to 1 Si", "SiH3*": "Si to 1 Ni and 1 Si; H to 1 Ni"}, "along_the_path": {"before": {"eV_against_the_top_on_the_structures_mesh": -0.24, "parting_Si1–Cl5_Å": 2.1, "bonded": "Si to 2 Ni; H to 1 Ni (×2)"}, "top": {"eV_against_the_top_on_the_structures_mesh": 0.0, "parting_Si1–Cl5_Å": 2.54, "bonded": "Si to 2 Ni and 1 Si; H to 1 Ni (×2); Cl to 1 Si"}, "after": {"eV_against_the_top_on_the_structures_mesh": -0.59, "parting_Si1–Cl5_Å": 3.94, "bonded": "Si to 2 Ni and 1 Si; H to 1 Ni (×2); Cl to 1 Si"}}, "at_the_top": {"bonds_to_the_slab_Å": {"Si1–Ni(s)": [2.21, 2.28], "Si1–Si(s)": [2.68], "H3–Ni(s)": [1.67], "H4–Ni(s)": [1.6], "Cl5–Si(s)": [2.31]}, "own_bonds_Å": {"Si1–H2": 1.49, "Si1–H3": 1.63, "Si1–H4": 1.72, "Si1–Cl5": 2.54}, "bader_charge_e": -0.33, "bader_charges_e": {"Si1": 1.89, "H2": -0.61, "H3": -0.52, "H4": -0.4, "Cl5": -0.68}, "work_function_eV": {"clean": 5.01, "with_it": 4.77}, "d_band_centre_of_the_bonded_atoms_when_clean_eV": -1.77, "largest_move_of_a_slab_atom_Å": 0.26, "wavenumbers_cm-1": "144i 93 105 206 223 319 463 508 576 645 967 1184 1502 1544 2179", "structure_Å": "Si1 0.00 0.00 1.80; H2 0.48 -0.10 3.20; H3 -0.95 -1.31 1.65; H4 0.67 1.54 1.43; Cl5 -2.14 1.33 2.14; Si(s) 1.95 -0.69 0.10; Ni(s) -0.36 -1.48 0.10; Ni(s) 0.36 1.10 -0.08; Si(s) -1.79 1.96 -0.05"}}, "doubts": ["Some of these results are doubtful; see the notes after them."], "notes_on_the_results": {"doubts": ["SiH3* has a pose 0.10 eV lower in rev-vdW-DF2 that counts as broken, though its Si–H distance is only 2.08 Å, so its energy depends on where a bond is taken to end."]}, "run_times": ["a search for a fragment's poses with the learned potential PET-MAD (85 atoms): 324 s on 16 vCPUs (Intel Xeon).", "a search for a step's saddles with the learned potential PET-MAD (85 atoms): 708 s on 16 vCPUs (AMD EPYC).", "rev-vdW-DF2 search for a saddle and its ends in our DFT code, with the learned potential PET-MAD choosing the steps (85 atoms): 1,325 s on 16 vCPUs (Intel Xeon).", "rev-vdW-DF2 relaxation of a slab in our DFT code (80 atoms): 40 s on 16 vCPUs (Intel Xeon).", "rev-vdW-DF2 single point on a slab in our DFT code, with a search for lower electronic states, 3 runs (80 to 85 atoms): 25 to 288 s each on 16 vCPUs (AMD EPYC, Intel Xeon).", "r²SCAN+rVV10 single point on a slab in our DFT code, with a search for lower electronic states, 2 runs (80 to 85 atoms): 243 to 351 s each on 16 vCPUs (Intel Xeon).", "optB88-vdW single point on a slab in our DFT code, with a search for lower electronic states, 2 runs (80 to 85 atoms): 48 to 49 s each on 16 vCPUs (AMD EPYC, Intel Xeon).", "RPBE single point on a slab in our DFT code, with a search for lower electronic states, 2 runs (80 to 85 atoms): 28 to 61 s each on 16 vCPUs (AMD EPYC, Intel Xeon).", "searches for saddles and their ends with a learned potential, and not DFT (85 atoms): 27 s on one shared H100.", "rev-vdW-DF2 force constants of an adsorbate by finite differences in our DFT code (85 atoms): 786 s on 16 vCPUs (AMD EPYC)."]}